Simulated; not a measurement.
{"formula": "GaZrF5", "space_group": "C2/c", "property": "relaxed structure and formation energy", "method": {"name": "r²SCAN", "program": "dft", "known_error": "On oxides and halides in our tests, it missed measured formation enthalpies by 0.07 eV per atom and volumes by 1% on average. Its competing phases and elements may have used any of our builds. Put on one zero, their energies agreed within 0.13 meV per atom in nine of ten, but about one magnetic run in fifty ended in another state."}, "notes": ["The hull is built from a list of measured and predicted phases of these elements, in the same method. Most of those were relaxed by a learned potential and then loosely by DFT, which in a few left the potential's cell as it was.", "In our tests the cohesive energies of 22 transition metals missed by 0.4 eV per atom on average, and a compound carries its elements' errors in proportion.", "A label such as F1 counts that element's sites, in the structure's order.", "The formation energy is relative to α-Ga, ω-Zr (lower in r²SCAN than its usual form) and F₂ molecules.", "The gap of a halide in r²SCAN is typically 25 to 35% too narrow, by our tests."], "caution": "Some of these results are doubtful; see the notes after them.", "structure": {"cell": {"a": 8.277, "b": 7.658, "c": 7.95, "beta": 101.95}, "sites": [["Ga", "4e", 0, 0.4655, 0.25], ["Zr", "4a", 0, 0, 0], ["F", "4e", 0, 0.9156, 0.25], ["F", "8f", 0.0653, 0.2366, 0.1003], ["F", "8f", 0.2352, 0.0639, 0.5316]], "relaxed_in": "r²SCAN", "before_relaxation": {"source": "a calculated one from the Alexandria database", "space_group": "C2/c", "cell": {"a": 9.933, "b": 7.647, "c": 8.273, "beta": 114.6}, "sites": [["Ga", "4e", 0, 0.4907, 0.25], ["Zr", "4a", 0, 0, 0], ["F", "4e", 0, 0.9383, 0.25], ["F", "8f", 0.0119, 0.2573, 0.0642], ["F", "8f", 0.2214, 0.0154, 0.6067]]}}, "values": {"formation_energy_eV_per_atom": -3.282, "energy_above_hull_meV_per_atom": 160, "cohesive_energy_eV_per_atom": 5.13, "band_gap_eV": 3.77, "gap_is_direct": true, "least_direct_gap_eV": 3.77, "density_g_per_cm3": 3.45, "volume_Å3_per_atom": 17.61, "magnetic_order": "none", "dimensions_of_bonding": 3, "is_polar": false, "nearest_neighbours_Å": {"Zr–F": 1.97, "Ga–F": 2.25}, "neighbours": {"Ga": "4 F (2 at 2.25 and 2 at 2.51 Å) [GaF₄, all to one side, with angles of 77, 81, 91 and 170°]", "Zr": "6 F (2 at 1.97, 2 at 2.01 and 2 at 2.09 Å) [ZrF₆ octahedron]", "F1": "2 Zr at 2.09 Å (144° apart)", "F2": "1 Zr at 2.01 Å and 1 Ga at 2.25 Å (Zr–F–Ga 147°)", "F3": "1 Zr at 1.97 Å and 1 Ga at 2.51 Å (Zr–F–Ga 140°)"}, "shortest_distances_of_other_pairs_Å": {"Zr–Zr": 3.98}, "lowest_mixture_of_other_formulas": [{"formula": "ZrF4", "space_group": "P2_1/c", "share_of_atoms": 0.714, "formation_energy_eV_per_atom": -4.045, "structure_is_from": "the Materials Project"}, {"formula": "GaF3", "space_group": "R-3c", "share_of_atoms": 0.191, "formation_energy_eV_per_atom": -2.903, "structure_is_from": "the Materials Project"}, {"formula": "Ga", "share_of_atoms": 0.095}], "energy_above_that_mixture_meV_per_atom": 160}, "notes_on_the_results": {"notes": ["DFT reaches this structure both by itself and after a learned potential has taken the relaxation's first steps. No distortion of lower symmetry was looked for, except any that an order of spins or orbitals brings, so the crystal may be unstable against one.", "The crystal's relaxation moved far from the starting structure.", "Through its 4 F, Ga shares corners with 4 Zr. Through its 6 F, Zr shares corners with 4 Ga and 2 Zr (Zr–F–Zr 144°).", "Another structure of this formula, one built by analogy with a form of TlZrF₅, in space group P2_1/c, lies 70 meV per atom below the crystal. That structure has a formation energy of −3.353 eV per atom and 14.3 Å³ per atom, and is listed with 28 atoms in its primitive cell. On its own mesh of k-points, that structure's gap is 3.6 eV in r²SCAN.", "No moments survive from a start with parallel spins.", "The band gap is direct, at the zone-boundary point k = (1, 0, 0). Here k is in the reciprocal axes of the conventional cell."]}, "run_times": {"relaxation_and_ground_state": ["The learned potential PET-MAD, first guess at the structure, which DFT may not use (14 atoms): 11 s on 4 vCPUs (AMD EPYC).", "r²SCAN single point, 2 runs (14 atoms, spin-polarised): 13 s (36 k-points) and 14 s (45 k-points) on 4 vCPUs (AMD EPYC).", "r²SCAN relaxation, 3 runs (14 atoms): from 5 s (45 k-points, 2 steps) to 11 s (45 k-points, 9 steps) on 16 vCPUs (AMD EPYC), summing to 25 s.", "r²SCAN relaxation, 2 runs (14 atoms, 30 k-points): 12 s (3 steps) and 18 s (9 steps) on 4 vCPUs (AMD EPYC).", "r²SCAN single point with band energies (14 atoms, 45 k-points, bands at 100 k-points): 9 s on 16 vCPUs (AMD EPYC).", "r²SCAN single point with band energies (14 atoms, 45 k-points, bands at 26 k-points): 11 s on 4 vCPUs (AMD EPYC).", "Together these used 14 vCPU-minutes."]}}